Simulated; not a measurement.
{"formula": "Ca8Zn2Sn", "space_group": "Imm2", "property": "electric field gradients and quadrupole couplings", "method": {"name": "r²SCAN", "program": "dft", "known_error": "In our tests on 74 crystals, 83 quadrupole couplings of various elements lay typically 10% from the measured ones, and within 25% four times in five, though small ones can be far off."}, "notes": ["The gradients are for atoms at rest. Vzz is the tensor's principal value of largest size. A coupling is the size of eQVzz/h, for the isotope's tabulated quadrupole moment Q (Stone, IAEA, INDC(NDS)-0833, 2021). A site's number counts its element's sites in the structure's order.", "Spin–orbit coupling is left out, which can move the gradients at and beside Sn. In our tests it moved some heavy elements' by next to nothing, and Bi's in Bi₂Se₃ by over half."], "caution": "Some of these results are doubtful; see the notes after them.", "structure": {"cell": {"a": 5.377, "b": 17.591, "c": 7.436}, "sites": [["Ca", "2a", 0, 0, 0], ["Ca", "2b", 0, 0.5, 0.2013], ["Ca", "4d", 0, 0.1594, 0.6329], ["Ca", "4d", 0, 0.2128, 0.093], ["Ca", "4d", 0, 0.3966, 0.7808], ["Zn", "4d", 0, 0.3404, 0.3866], ["Sn", "2a", 0, 0, 0.4241]], "relaxed_in": "r²SCAN", "starting_structure": "a calculated one from the Alexandria database"}, "values": {"sites": {"Ca1": {"Vzz_1e21_V_per_m2": 1.06, "asymmetry": 0.64, "isotope": "43Ca", "quadrupole_coupling_size_MHz": 1.04, "highest_NQR_line_MHz": 0.214}, "Ca2": {"Vzz_1e21_V_per_m2": -1.66, "asymmetry": 0.17, "isotope": "43Ca", "quadrupole_coupling_size_MHz": 1.64, "highest_NQR_line_MHz": 0.35}, "Ca3": {"Vzz_1e21_V_per_m2": -0.34, "asymmetry": 0.94, "isotope": "43Ca", "quadrupole_coupling_size_MHz": 0.339, "highest_NQR_line_MHz": 0.066}, "Ca4": {"Vzz_1e21_V_per_m2": 2.1, "asymmetry": 0.72, "isotope": "43Ca", "quadrupole_coupling_size_MHz": 2.08, "highest_NQR_line_MHz": 0.42}, "Ca5": {"Vzz_1e21_V_per_m2": -1.2, "asymmetry": 0.34, "isotope": "43Ca", "quadrupole_coupling_size_MHz": 1.19, "highest_NQR_line_MHz": 0.251}, "Zn": {"Vzz_1e21_V_per_m2": 1.56, "asymmetry": 0.05, "Vzz_axis": "at 48° to its shortest bond (to Ca)", "isotope": "67Zn", "quadrupole_coupling_size_MHz": 4.61, "highest_NQR_line_MHz": 1.38}, "Sn": {"Vzz_1e21_V_per_m2": -3.22, "asymmetry": 0.44}}}, "ground_state": {"method": "r²SCAN", "program": "dft", "energy_above_hull_meV_per_atom": 38, "magnetic_order": "none"}, "notes_on_the_results": {"notes": ["At Zn, a coarser mesh of k-points changes the gradient by 7%.", "Among the atoms of Zn, Vzz lies along 2 different directions.", "At Ca1, Ca2, Ca3, Ca4, Ca5 and Sn, a coarser mesh of k-points may change the gradient by up to a quarter, or by 0.04 × 10²¹ V/m² where it is small.", "Where the asymmetry is near 1, Vzz's sign and axis say little.", "The remaining notes are on the crystal's structure and ground state.", "No moments are counted, by the atomic spheres and the net moment, but the run that gives the ground state's energy is spin-polarised, which the real crystal may not be. Its spin density's absolute value adds up to 0.06 μB per atom. Other results here may be for a state without spin."]}, "run_times": {"this_property": ["r²SCAN single point with electric field gradients (11 atoms, 560 k-points): 26 s on 16 vCPUs (AMD EPYC).", "r²SCAN single point with electric field gradients (11 atoms, 243 k-points): 47 s on 4 vCPUs (AMD EPYC).", "Together these used 10 vCPU-minutes."]}}